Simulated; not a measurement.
{"formula": "VWP4", "space_group": "Cm", "property": "relaxed structure and formation energy", "method": {"name": "r²SCAN", "program": "our DFT code", "known_error": "On magnetic metals in our tests, it missed measured formation enthalpies by 0.08 eV per atom and volumes by 2% on average. Its competing phases and elements may have used one too. Put on one zero, their energies agreed within 0.13 meV per atom in nine of ten, but about one magnetic run in fifty ended in another state."}, "notes": ["A learned potential took the relaxation's first steps, and DFT finished it. No distortion of lower symmetry was looked for, except any that an order of spins or orbitals brings, so the crystal may be unstable against one.", "The values with spin–orbit coupling rest on a further run, with no atom moved and the spins started along c. All the others leave it out. In our tests on six compounds, our DFT code and VASP differed by 0.01 eV per atom on average in the coupling's effect on the formation energy.", "The hull is built from a list of measured and predicted phases of these elements, in the same method. Most of those were relaxed by a learned potential and then loosely by DFT, which in a few left the potential's cell as it was.", "In our tests the cohesive energies of 22 transition metals missed by 0.4 eV per atom on average, and a compound carries its elements' errors in proportion.", "The states at the Fermi level are averaged over about 0.1 eV.", "A label such as P1 counts that element's sites, in the structure's order.", "The formation energy is relative to bcc V, bcc W and black P (measured enthalpies usually start from red P or else from white P, which lies higher).", "Our list of phases has no other structure of this formula, so none was compared."], "caution": "Some of these results are doubtful; see the notes after them.", "structure": {"cell": {"a": 8.482, "b": 3.166, "c": 7.292, "beta": 119.2}, "sites": [["V", "2a", 0, 0, 0], ["W", "2a", 0.3172, 0, 0.4045], ["P", "2a", 0.0211, 0, 0.6812], ["P", "2a", 0.302, 0, 0.7369], ["P", "2a", 0.5572, 0, 0.2954], ["P", "2a", 0.7567, 0, 0.101]], "relaxed_in": "r²SCAN", "before_relaxation": {"source": "a guess, made by putting other elements into another crystal's structure, and relaxing or resizing it with learned potentials", "space_group": "Cm", "cell": {"a": 8.473, "b": 3.166, "c": 7.28, "beta": 119.4}, "sites": [["V", "2a", 0, 0, 0], ["W", "2a", 0.3151, 0, 0.4052], ["P", "2a", 0.0208, 0, 0.6815], ["P", "2a", 0.2999, 0, 0.7366], ["P", "2a", 0.556, 0, 0.2955], ["P", "2a", 0.7559, 0, 0.1004]]}}, "values": {"formation_energy_eV_per_atom": -0.531, "energy_above_hull_meV_per_atom": 10, "cohesive_energy_eV_per_atom": 4.89, "band_gap_eV": 0.0, "states_at_fermi_level_per_eV_per_atom": 0.32, "unenhanced_sommerfeld_coefficient_mJ_per_K2_per_mol_of_atoms": 0.75, "density_g_per_cm3": 6.97, "volume_Å3_per_atom": 14.25, "magnetic_order": "ferromagnetic", "kind_of_order_is_decided_in_this_method": true, "net_moment_μB_per_formula_unit": 0.58, "formation_energy_with_spin_orbit_eV_per_atom": -0.519, "band_gap_with_spin_orbit_eV": 0.0, "states_at_fermi_level_with_spin_orbit_per_eV_per_atom": 0.32, "dimensions_of_bonding": 3, "is_polar": true, "nearest_neighbours_Å": {"P–P": 2.21, "V–P": 2.42, "W–P": 2.48}, "neighbours": {"V": "8 P at 2.42 to 2.52 Å, 1 W at 2.86 Å and 2 V at 3.17 Å", "W": "8 P at 2.48 to 2.56 Å, 1 V at 2.86 Å and 2 W at 3.17 Å", "P1": "3 P (1 at 2.21 and 2 at 2.62 Å), 1 V at 2.42 Å and 2 W at 2.48 Å", "P2": "3 P (1 at 2.21 and 2 at 2.62 Å), 2 V at 2.42 Å and 1 W at 2.49 Å", "P3": "3 W (2 at 2.51 and 1 at 2.52 Å), 2 V at 2.52 Å and 3 P (1 at 2.69 and 2 at 2.74 Å)", "P4": "3 V (2 at 2.49 and 1 at 2.51 Å), 2 W at 2.56 Å and 3 P (1 at 2.69 and 2 at 2.74 Å)"}, "lowest_mixture_of_other_formulas": [{"formula": "VP2", "space_group": "C2/m", "share_of_atoms": 0.5, "formation_energy_eV_per_atom": -0.66, "structure_is_from": "the Materials Project"}, {"formula": "WP2", "space_group": "P-6m2", "share_of_atoms": 0.5, "formation_energy_eV_per_atom": -0.421, "structure_is_from": "our own calculations"}], "energy_above_that_mixture_meV_per_atom": 10}, "notes_on_the_results": {"notes": ["Through its 8 P, V shares faces with 2 V and 1 W, edges with 6 W, and corners with 4 V. Through its 8 P, W shares faces with 1 V and 2 W, edges with 6 V, and corners with 4 W.", "The relaxed crystal is itself among the listed phases, one built by analogy with a form of VWAs₄.", "DFT often gives a metal weak moments that the real one lacks, so this one's may not be real."]}, "run_times": {"relaxation_and_ground_state": ["The learned potential PET-OMat, first guess at the structure, which DFT may not use (6 atoms): 14 s on 4 vCPUs (AMD EPYC).", "Our DFT code, r²SCAN single point, 6 runs (6 atoms): from 12 s (108 k-points, spin-polarised) to 25 s (576 k-points, spin-polarised, light settings) on 4 vCPUs (AMD EPYC), summing to 1.8 min.", "Our DFT code, r²SCAN single point, 13 runs (spin-polarised): from 9 s (6 atoms, 640 k-points, light settings) to 53 s (24 atoms, 144 k-points, light settings) on 16 vCPUs (AMD EPYC), summing to 4.1 min.", "Our DFT code, r²SCAN relaxation, 8 runs (spin-polarised): from 21 s (6 atoms, 480 k-points, 7 steps) to 1.9 min (24 atoms, 320 k-points, 3 steps) on 16 vCPUs (AMD EPYC), summing to 6.5 min.", "Our DFT code, r²SCAN single point (24 atoms, 180 k-points, spin-polarised, light settings): 2.4 min on 16 vCPUs (AMD EPYC).", "Our DFT code, r²SCAN single point with band energies (6 atoms, 1,280 k-points, bands at 691 k-points, spin-polarised): 28 s on 16 vCPUs (AMD EPYC).", "Our DFT code, r²SCAN single point with density of states (6 atoms, 240 k-points, 1,920-point k-mesh for the density of states, spin-polarised): 17 s on 16 vCPUs (AMD EPYC).", "Our DFT code, r²SCAN+SOC single point with density of states (6 atoms, 240 k-points, 1,920-point k-mesh for the density of states): 78 s on 16 vCPUs (AMD EPYC).", "Together these used 4.2 vCPU-hours."]}}